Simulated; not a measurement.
{"formula": "Cs6Fe2O5", "space_group": "C2/m", "property": "Bader charges", "method": {"name": "r²SCAN+U+rVV10 (U = 2.5 eV on Fe), with Bader's analysis of the density", "program": "our DFT code", "known_error": "In our tests on over 100 crystals, our DFT code's and VASP's mean charges of an element differed by 0.01 e in the median, and by about 0.3 e at most, in perchlorates, where our DFT code's match a calculation with all the electrons."}, "notes": ["A Bader charge is not an oxidation state: in a salt it's usually smaller, and in an alloy it also counts how the atoms share the space.", "Our own script averages the atoms' charges, and gives any maximum of the density on a bond between two like atoms of a non-metal or metalloid to those atoms.", "The remaining notes are on the crystal's structure and ground state.", "In our tests on oxides, the gap in r²SCAN with a U missed measured ones by 0.5 eV on average, and was about as often too wide as too narrow.", "r²SCAN+U+rVV10 can choose the wrong magnetic order, or give one to a crystal that really has none."], "caution": "The crystal's structure or ground state is in some doubt; see the notes after the results.", "values": {"mean_charges_e": {"Cs": 0.77, "Fe": 1.14, "O": -1.38}, "mean_basin_volumes_Å3": {"Cs": 33.8, "Fe": 17.0, "O": 17.8}}, "structure": {"cell": {"a": 7.34, "b": 12.281, "c": 7.243, "beta": 94}, "sites": [["Cs", "4g", 0, 0.2433, 0], ["Cs", "4h", 0, 0.2133, 0.5], ["Cs", "4i", 0.3463, 0, 0.6905], ["Fe", "4i", 0.1968, 0, 0.1849], ["O", "2a", 0, 0, 0], ["O", "8j", 0.2009, 0.3695, 0.7262]], "relaxed_in": "r²SCAN+U+rVV10 (U = 2.5 eV on Fe)", "starting_structure": "a calculated one from the Materials Project"}, "ground_state": {"method": "r²SCAN+U+rVV10", "program": "our DFT code", "energy_above_hull_meV_per_atom": 0, "magnetic_order": "antiferromagnetic"}, "notes_on_the_results": {"notes": ["The remaining notes are on the crystal's structure and ground state.", "The lowest calculated mixture of competing phases rests on the fitted energy of Fe, with which that metal's compounds are usually off by 0.1 eV for each of its atoms, and seldom by over 0.3. Alloys and other metal-rich compounds of Fe are left out in r²SCAN+U+rVV10, and one of them might lower the mixture."]}, "run_times": {"this_property": ["Our DFT code, r²SCAN+U+rVV10 single point with Bader charges (26 atoms, 60 k-points, spin-polarised): 68 s on 16 vCPUs (AMD EPYC)."]}}